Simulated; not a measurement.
{"material": "A free film of cubic (Fm-3m) ZrO2 with (111) faces, 5 layers of cations thick, at +3% biaxial strain, bare", "series": ["A free film of cubic (Fm-3m) ZrO2 with (111) faces, 5 layers of cations thick, bare. What changes is the strain.", "A free film of ZrO2 with faces that come from the fluorite cube's {111}, 5 layers of cations thick, at +3% biaxial strain, bare. What changes is the phase and its face.", "A free film of a compound in the phase cubic (Fm-3m) with (111) faces, 5 layers of cations thick, at +3% biaxial strain, bare. What changes is the compound."], "method": "Plane-wave PAW DFT in VASP 6.6.1, with static nuclei and a 600 eV cutoff, on a neutral periodic film of Zr20O40 with 14 Å of vacuum and a dipole correction. It was cut from the crystal's r²SCAN+rVV10 structure (indexed on a cell of 5.080, 5.080 and 5.080 Å at 90.0°, 90.0° and 90.0°), with a face of 7.399 × 7.399 Å at 60.0°. Energies are on a 1×2 k-mesh that is shifted off Γ. Levels are on a 2×2 one with Γ, which can miss a band's edge, and so are HSE06's energies, as differences from r²SCAN+rVV10's. One-shot HSE06 is HSE06's energy and levels on r²SCAN+rVV10's orbitals, without self-consistency. There is no vibrational energy, substrate or electrode. The learned potential PET-MAD, with an electrostatic term of ours, relaxed 252 arrangements of a face on 1 cut between the layers of cations, with the inside held, and then 58 whole films. It also relaxed 2 starts made from the forms that like films take at another thickness or strain, in a smaller cell or in a like compound. With steps from PET-MAD, r²SCAN+rVV10 relaxed 4 structures, and this is the lowest that keeps the phase. The others ended -1.74, -1.82 and -1.92 eV from it. One that only DFT keeps may have little or no barrier against leaving its phase. No larger cell was searched, and no other phase unless this film or a like one fell into it. It was held to the symmetry that it was cut with. The other functionals' values are single points on that structure and on its crystal's. By our own marks, a film keeps its phase if at most a twentieth of its middle layers' bonds break, as few are new, and as vectors they lie within 0.11 Å of the crystal's on average. A bond that moves by over 1.2 Å counts as broken.", "known_errors": ["r²SCAN+rVV10's bare surface energies, as means over Wulff shapes, against 17 measured on oxides, nearly all by calorimetry on powders: 28% off on average (our mark is 25%), and 7 are too large in size; the changes between them are 79% off (mark 50%), and 37 of 49 go the right way. This missed our marks. The measurements disagree too: monoclinic ZrO2 has 3.45 J/m² by its heat of solution (Radha et al., 2009), and 1.93 by that of adsorbing water (Drazin and Castro, 2015).", "r²SCAN+rVV10's shifts of the outer atoms, against 18 from diffraction on TiO2, Al2O3, MgO and ZnO: 64% off on average (our mark is 40%), and 12 are too large in size; 16 of 18 have the right sign. This missed our marks.", "The crystals' ionisation energies in HSE06, one-shot or self-consistent, against 9 from photoemission on oxides and GaN: 7% off on average (our mark is 10%), and 3 are too large in size; the changes between them are 71% off (mark 50%), and 24 of 27 go the right way. This missed our marks.", "A search with twice the effort, from another seed, found a lower form, by over 0.02 J/m², in 0 of 40 bare films that keep their phase. The largest gain was 0.00 J/m², or 0% of their mean surface energy.", "The records give the forms so found, but a film with no such start may have missed as much.", "In PBEsol, Quantum ESPRESSO's energies for each area differ from VASP's by 1.1% on average, in 82 of our bare films.", "On average over the 319 of our bare ZrO2 films that had both, one-shot HSE06 differs from self-consistent HSE06 by 0.2% in the energy for each area, +0.05 eV (+0.6%) in the ionisation energy and +0.12 eV (+2.4%) in the gap."], "thickness_at_the_crystal's_density_nm": 1.42, "r²SCAN+rVV10_phase": "Of the 64 bonds that its middle has as cut, it has broken 0, and it has made 0 new. As vectors they lie 0.00 Å from the crystal's. The coordination there is 7.9. So it keeps its phase, but only while its symmetry is held. Without its symmetry, the lowest film that was found lies 1.92 eV a cell (96 meV per cation) lower in r²SCAN+rVV10, at the same lattice. Of the 64 bonds that that one's middle has as cut, it has broken 6, and it has made 0 new. As vectors they lie 0.46 Å from the crystal's. The coordination there is 6.4. So it has left its phase, as it was cut. Of the compound's crystals that we calculated, each turned and strained to fit, the nearest to its middle is polar orthorhombic (Pca2₁), with the atoms a root-mean-square 0.18 Å off, and the next is tetragonal (P4₂/nmc), at 0.26 Å. That is no close fit.", "energies": {"about": "The film's energy over that of its crystal under the same strain, for the area of its two faces, so it's their mean.", "surface_energy_J_per_m2": {"r²SCAN+rVV10": 1.509, "r²SCAN": 1.281, "PBEsol": 1.256, "LDA": 1.492, "one-shot HSE06": 1.228, "spread_as_percent_of_the_main_value": 19}, "the_compound's_usual_phase": "monoclinic (P2₁/c)", "the_film's_energy_over_that_phase's_crystal_meV_per_cation": {"r²SCAN+rVV10": 638.6, "r²SCAN": 593.7, "PBEsol": 575.7, "LDA": 624.6, "one-shot HSE06": 600.6}, "its_own_crystal's_part_of_that_meV_per_cation": {"r²SCAN+rVV10": 192.2, "r²SCAN": 214.6, "PBEsol": 204.1, "LDA": 183.2, "one-shot HSE06": 237.3}}, "r²SCAN+rVV10_stress": {"about": "The film's stress beyond its crystal's, as the mean of its two faces. It's positive where a face would shrink, and x is along the cell's first axis.", "surface_stress_N_per_m": {"xx": 5.27, "yy": 5.26, "xy": -0.01}, "the_crystal's_own_GPa": {"xx": 8.56, "yy": 8.57, "xy": 0.01}}, "levels_eV": {"the_top's_vacuum_over_the_bottom's": {"r²SCAN+rVV10": 0.0, "r²SCAN": 0.0, "PBEsol": 0.0, "LDA": 0.0}, "about_the_edges": "Against the vacuum beside each face. The film's own edges are its last filled and first empty levels, wherever in the film they lie. The crystal's edges are those of the bulk, placed by the mean potential at the middle layers' cations, so they leave out surface states and confinement.", "the_film's_own_edges": {"r²SCAN+rVV10": {"top": {"ionisation_energy": 6.9, "electron_affinity": 2.95}, "bottom": {"ionisation_energy": 6.9, "electron_affinity": 2.95}, "gap": 3.94}, "one-shot HSE06": {"top": {"ionisation_energy": 7.6, "electron_affinity": 2.45}, "bottom": {"ionisation_energy": 7.6, "electron_affinity": 2.45}, "gap": 5.14}}, "the_crystal's_edges": {"r²SCAN+rVV10": {"top": {"ionisation_energy": 6.93, "electron_affinity": 3.1}, "bottom": {"ionisation_energy": 6.93, "electron_affinity": 3.1}, "gap": 3.82}, "one-shot HSE06": {"top": {"ionisation_energy": 7.62, "electron_affinity": 2.6}, "bottom": {"ionisation_energy": 7.62, "electron_affinity": 2.6}, "gap": 5.02}}}, "r²SCAN+rVV10_structure": {"about": "Coordinations are Hoppe's effective ones, with their weighted bond lengths. An anion's charge is Bader's, with its hydrogens'. A face's anions are those down to 1.2 Å under its outer layer of cations.", "space_group_within_0.05_A": "P-3m1", "its_cut_leaves_two_like_faces": true, "the_crystal": {"coordination": 7.9, "bond_A": 2.216, "bader_charge_e": 2.71, "anions": ["8 O on 4 cations at 2.22 Å, -1.36 e"]}, "layers_of_cations_from_the_top": {"coordination": [6.8, 7.8, 7.9, 7.8, 6.8], "bond_A": [2.218, 2.209, 2.218, 2.209, 2.218], "bader_charge_e": [2.68, 2.71, 2.72, 2.71, 2.68]}, "spacings_between_them_A": [2.784, 2.844, 2.844, 2.784], "their_changes_from_the_crystal's_percent": [-1.7, 0.4, 0.4, -1.7], "each_face's_anions_and_any_foreign_ones_inside": {"top": ["4 O on 3 cations at 2.26 Å, -1.35 e", "4 O on 4 cations at 2.21 Å, -1.35 e"], "bottom": ["4 O on 3 cations at 2.26 Å, -1.35 e", "4 O on 4 cations at 2.21 Å, -1.35 e"]}, "cell_A": [[7.399, 0.0, 0.0], [3.7, 6.408, 0.0], [0.0, 0.0, 26.7]], "fractional_positions": {"O": "0.1667 0.1667 0.7379; 0.6667 0.6667 0.7379; 0.1667 0.6667 0.7379; 0.6667 0.1667 0.7379; 0.3333 0.3333 0.6850; 0.8333 0.8333 0.6850; 0.8333 0.3333 0.6850; 0.3333 0.8333 0.6850; 0.5000 0.5000 0.6326; 0.0000 0.0000 0.6326; 0.5000 0.0000 0.6326; 0.0000 0.5000 0.6326; 0.6667 0.6667 0.5810; 0.1667 0.1667 0.5810; 0.1667 0.6667 0.5810; 0.6667 0.1667 0.5810; 0.8333 0.8333 0.5254; 0.3333 0.3333 0.5254; 0.8333 0.3333 0.5254; 0.3333 0.8333 0.5254; 0.0000 0.0000 0.4746; 0.5000 0.5000 0.4746; 0.5000 0.0000 0.4746; 0.0000 0.5000 0.4746; 0.1667 0.1667 0.4190; 0.6667 0.6667 0.4190; 0.1667 0.6667 0.4190; 0.6667 0.1667 0.4190; 0.3333 0.3333 0.3674; 0.8333 0.8333 0.3674; 0.8333 0.3333 0.3674; 0.3333 0.8333 0.3674; 0.5000 0.5000 0.3150; 0.0000 0.0000 0.3150; 0.5000 0.0000 0.3150; 0.0000 0.5000 0.3150; 0.1667 0.1667 0.2621; 0.6667 0.6667 0.2621; 0.1667 0.6667 0.2621; 0.6667 0.1667 0.2621", "Zr": "0.0000 0.0000 0.7108; 0.0000 0.5000 0.7108; 0.5000 0.0000 0.7108; 0.5000 0.5000 0.7108; 0.3333 0.3333 0.6065; 0.3333 0.8333 0.6065; 0.8333 0.3333 0.6065; 0.8333 0.8333 0.6065; 0.6667 0.6667 0.5000; 0.6667 0.1667 0.5000; 0.1667 0.6667 0.5000; 0.1667 0.1667 0.5000; 0.0000 0.0000 0.3935; 0.0000 0.5000 0.3935; 0.5000 0.0000 0.3935; 0.5000 0.5000 0.3935; 0.3333 0.3333 0.2892; 0.3333 0.8333 0.2892; 0.8333 0.3333 0.2892; 0.8333 0.8333 0.2892"}}, "run_times": ["a crystal's r²SCAN+rVV10 relaxation in VASP, with steps from PET-MAD, 3 runs (12 atoms): 330 to 591 s each on 8 vCPUs (Intel Xeon).", "a search of the faces with the learned potential PET-MAD, 2 runs (60 atoms): 388 to 469 s each on 16 vCPUs (Intel Xeon).", "a film's r²SCAN+rVV10 relaxation in VASP, with steps from PET-MAD, 6 runs (60 atoms): 857 to 2,268 s each on 16 vCPUs (AMD EPYC, Intel Xeon).", "relaxations with the learned potential PET-MAD (60 atoms): 109 s on 8 vCPUs (Intel Xeon).", "a film's single points in VASP, in r²SCAN+rVV10, r²SCAN, PBEsol and the LDA, with Bader's charges by critic2 (60 atoms): 1,299 s on 16 vCPUs (AMD EPYC).", "a film's one-shot HSE06 single point in VASP, after one in r²SCAN+rVV10 (60 atoms): 1,290 s on 16 vCPUs (Intel Xeon).", "a crystal's single points in VASP, in r²SCAN+rVV10, r²SCAN, PBEsol and the LDA, with Bader's charges by critic2, 3 runs (12 atoms): 221 to 314 s each on 8 vCPUs (AMD EPYC, Intel Xeon).", "a crystal's one-shot HSE06 single point in VASP, after one in r²SCAN+rVV10, 4 runs (12 atoms): 185 to 311 s each on 8 vCPUs (AMD EPYC).", "a crystal's r²SCAN+rVV10 relaxation in VASP, with steps from PET-MAD, 10 runs (12 to 24 atoms): 274 to 1,537 s each on 16 vCPUs (AMD EPYC, Intel Xeon).", "a crystal's single points in VASP, in r²SCAN+rVV10, r²SCAN, PBEsol and the LDA, with Bader's charges by critic2 (12 atoms): 179 s on 16 vCPUs (AMD EPYC)."]}